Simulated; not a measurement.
{"material": "amorphous La₂Si₂O₇ on monolayer WSe₂", "family": "amorphous insulators on monolayer channels", "design": {"channel": "WSe2", "host": "Si", "guest": "La", "share": 0.5, "nitrogen": 0}, "what": "band alignment of amorphous La₂Si₂O₇ and monolayer WSe₂, as the mean of 16 stacks", "method": "A stack is periodic, with one perfect trigonal prismatic sheet of 12 formula units between the two faces of a film of the insulator. The film was melted and quenched alone by the learned potential PET-MAD, with every mass set to 25 u, and four hydrogens on each face, which extra anions balance (two H₂O in an oxide). Restraints kept it within 21 Å, the anions apart, and each hydrogen on an anion near its face. That potential, with D3's dispersion, laid the sheet on the film and set the stack's height. Then r²SCAN+rVV10 relaxed its atoms for up to about eight steps at Γ, and r²SCAN at one other k-point lined up the sheet and the film's middle by the potentials at their atoms. The insulator's edges are medians over 6 cells of the glass alone, which PET-MAD quenched and r²SCAN relaxed. They are from PBE0 with 1/ε∞ of exact exchange, in one snapshot of PET-MAD's zero-point and 300 K vibrations. The sheet is cut from the 2H crystal, as r²SCAN+rVV10 relaxes that. Its edges are the free sheet's in HSE06, each moved as spin–orbit coupling moves r²SCAN's. The code is our DFT code, but for the crystal, the spin–orbit shifts and the glass's ε∞, which are VASP's. The optical permittivity is from r²SCAN in VASP.", "check_against_measurements": {"summary": "This method failed its check, against 20 barriers for holes by photoemission on MoS₂ and WS₂ of one or more layers. A change of insulator was 1.31 eV off (root mean square), where 0.5 was allowed and predicting no change gives 1.28. The values were 1.0 eV off, and the worst, one each of TiO₂ and ZnO, 2.5 eV. Three changes of channel on silica were 0.95 eV off, against 0.57. Six conduction edges by internal photoemission were from 0.4 eV too low to 1.4 eV too high. These figures are from before hydrogen was tethered to the anions in the melt. The channel's gap, which the barrier for electrons subtracts, is unchecked, as are the density, the permittivity and the bonds.", "properties": {}}, "caveats": ["The barriers rest on the dipoles of the film's faces, which the potential and the assumed amount of hydrogen set, and the standard errors leave that out. The potential feels no long-range field, and nothing keeps a film unpolarised. So a stack's barriers are for the film's middle, between faces whose own can differ by 2 eV. An insulator that is grown on a sheet may meet it quite differently, and its screening of the sheet's gap isn't included.", "A stack has a gap if r²SCAN gives it over 0.3 eV at its one k-point. The others are averaged in, and the mean is unsound if they are the majority.", "By our own rule, a cell is partly crystallised if its cations' strongest Bragg peak is over half a perfect crystal's. Glassy ones have 0.15 to 0.4 of it, and some lie between.", "The hybrid's gaps of these glasses can miss those of real films by about 2 eV either way. Silica's is 9.9 eV against a measured 8.9 (Afanas'ev and Stesmans, 2000).", "The quick quench leaves defects in some films, such as molecules of water, or silicon with under four anions."], "against_photoemission": "This very pair wasn't compared. In the check's SiO₂ on multilayer WSe₂, the insulator's conduction edge over the channel's valence edge is 0.41 eV below one group's measured value. This design may miss by another amount.", "percent_of_stacks_with_a_gap": 100.0, "channel_gap_ev": 1.763, "values": {"electron_barrier_ev": 2.345, "hole_barrier_ev": 2.643, "insulator_gap_ev": 6.751, "density_g_cm3": 4.48, "optical_permittivity": 3.163}, "standard_errors_of_sampling": {"electron_barrier_ev": 0.146, "hole_barrier_ev": 0.107, "insulator_gap_ev": 0.144, "density_g_cm3": 0.024, "optical_permittivity": 0.019}, "standard_deviation_between_stacks_ev": 0.346, "with_the_glass_edges_from": {"r2scan": {"electron_barrier_ev": 1.479, "hole_barrier_ev": 1.381}, "hse06": {"electron_barrier_ev": 1.817, "hole_barrier_ev": 2.095}, "dielectric_dependent_pbe0_at_rest": {"electron_barrier_ev": 2.377, "hole_barrier_ev": 2.875}}, "partly_crystallised_but_counted_with_the_rest": {"stacks": "0 of 16", "cells_of_the_glass": "0 of 6"}, "estimate_for_four_sheets": {"how": "No such stack was calculated. Four free sheets' edges are placed by the potentials at their outermost sheet's atoms, in the monolayer's line-up. They are from a 6×6 k-mesh, which can widen the gap by about 0.1 eV.", "electron_barrier_ev": 2.461, "hole_barrier_ev": 2.7, "channel_gap_ev": 1.59}, "definitions": "The barrier for holes is the channel's valence edge less the insulator's, and that for electrons is the insulator's conduction edge less the channel's. By our own rule, the glass's valence edge passes over one filled level for every 20 anions, which in oxides usually puts it 0.2 to 0.7 eV under the highest, and with nitrogen can put it further. Its conduction edge passes over up to as many empty levels that are spread over fewer than ten atoms.", "run_times": ["r²SCAN and HSE06 on the channel in our DFT code, 2 runs (3 to 12 atoms): 24 to 45 s each on 16 vCPUs (AMD EPYC, Intel Xeon).", "melt, quench and vibrations of the glass with PET-MAD, 6 runs (99 atoms): 2,179 to 2,580 s each on 4 vCPUs (AMD EPYC).", "r²SCAN relaxation of the glass in our DFT code, 6 runs (99 atoms): 121 to 336 s each on 16 vCPUs (AMD EPYC, Intel Xeon).", "levels of the glass in our DFT code, once with HSE06 and twice with dielectric-dependent PBE0, 6 runs (99 atoms): 197 to 767 s each on 16 vCPUs (AMD EPYC, Intel Xeon).", "melt and quench of the film with PET-MAD, 16 runs (133 atoms): 1,903 to 3,085 s each on 4 vCPUs (AMD EPYC).", "relaxation of the sheet on the film with PET-MAD and D3, 16 runs (169 atoms): 377 to 664 s each on 4 vCPUs (AMD EPYC).", "r²SCAN+rVV10 relaxation of the stack in our DFT code, 16 runs (169 atoms): 89 to 166 s each on 16 vCPUs (AMD EPYC, Intel Xeon)."]}